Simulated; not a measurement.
{"formula": "TlSrPS4", "space_group": "Pnma", "property": "relaxed structure and formation energy", "method": {"name": "r²SCAN+rVV10", "program": "our DFT code", "known_error": "On compounds with a large volume per atom in our tests, it missed measured formation enthalpies by 0.06 eV per atom and volumes by 1.7% on average. Its competing phases and elements may have used any of our builds. Put on one zero, their energies agreed within 0.13 meV per atom in nine of ten, but about one magnetic run in fifty ended in another state."}, "notes": ["A learned potential took the relaxation's first steps, and DFT finished it. No distortion of lower symmetry was looked for, except any that an order of spins or orbitals brings, so the crystal may be unstable against one.", "The values with spin–orbit coupling rest on a further run, with no atom moved. All the others leave it out. In our tests on six compounds, our DFT code and VASP differed by 0.01 eV per atom on average in the coupling's effect on the formation energy.", "The hull is built from a list of measured and predicted phases of these elements, in the same method. Most of those were relaxed by a learned potential and then loosely by DFT, which in a few left the potential's cell as it was.", "Without spin–orbit coupling, which lowers free atoms of Tl, Pb, Bi and Po, the cohesive energy is too high.", "A label such as S1 counts that element's sites, in the structure's order.", "Our list of phases has no other structure of this formula, so none was compared.", "The gap in r²SCAN+rVV10 is typically 20 to 30% too narrow, by our tests.", "With spin–orbit coupling a gap in r²SCAN+rVV10 is usually too narrow, so it needn't be nearer the real one than the gap without."], "structure": {"cell": {"a": 12.415, "b": 6.585, "c": 8.667}, "sites": [["Tl", "4c", 0.1057, 0.25, 0.1256], ["Sr", "4c", 0.1373, 0.25, 0.6094], ["P", "4c", 0.3486, 0.25, 0.8754], ["S", "4c", 0.432, 0.25, 0.0786], ["S", "4c", 0.4452, 0.25, 0.6853], ["S", "8d", 0.2489, 0.0019, 0.8655]], "relaxed_in": "r²SCAN+rVV10", "before_relaxation": {"source": "a measured one from the Crystallography Open Database", "space_group": "Pnma", "cell": {"a": 12.299, "b": 6.6, "c": 8.796}, "sites": [["Tl", "4c", 0.102, 0.25, 0.1257], ["Sr", "4c", 0.1395, 0.25, 0.6077], ["P", "4c", 0.3468, 0.25, 0.8764], ["S", "4c", 0.431, 0.25, 0.0761], ["S", "4c", 0.4445, 0.25, 0.6903], ["S", "8d", 0.2472, 0.0025, 0.8659]]}}, "values": {"formation_energy_eV_per_atom": -1.102, "energy_above_hull_meV_per_atom": 0, "cohesive_energy_eV_per_atom": 3.98, "band_gap_eV": 2.2, "gap_is_direct": true, "least_direct_gap_eV": 2.2, "density_g_per_cm3": 4.23, "volume_Å3_per_atom": 25.31, "magnetic_order": "none", "formation_energy_with_spin_orbit_eV_per_atom": -1.078, "band_gap_with_spin_orbit_eV": 2.09, "least_direct_gap_with_spin_orbit_eV": 2.09, "dimensions_of_bonding": 3, "is_polar": false, "nearest_neighbours_Å": {"P–S": 2.04, "Sr–S": 2.98, "Tl–S": 3.21}, "neighbours": {"Tl": "8 S at 3.21 to 3.39 Å", "Sr": "8 S at 2.98 to 3.41 Å [1 more S at 3.88 Å]", "P": "4 S (2 at 2.04 and 2 at 2.05 Å)", "S1": "1 P at 2.04 Å, 3 Sr (1 at 3.02 and 2 at 3.41 Å) and 1 Tl at 3.35 Å", "S2": "1 P at 2.04 Å, 1 Sr at 2.98 Å and 3 Tl (1 at 3.35 and 2 at 3.39 Å)", "S3": "1 P at 2.05 Å, 2 Sr at 3.04 and 3.08 Å and 2 Tl at 3.21 and 3.30 Å"}, "shortest_distances_of_other_pairs_Å": {"Sr–P": 3.49, "Tl–P": 3.71}, "lowest_mixture_of_other_formulas": [{"formula": "Sr3P2S8", "space_group": "R-3c", "share_of_atoms": 0.619, "formation_energy_eV_per_atom": -1.433, "structure_is_by_analogy": true}, {"formula": "Tl3PS4", "space_group": "Pnma", "share_of_atoms": 0.381, "formation_energy_eV_per_atom": -0.512, "structure_is_from": "the Materials Project"}], "energy_above_that_mixture_meV_per_atom": -19}, "measured": ["Measured at an unlisted temperature: a = 12.299 Å, b = 6.600 Å and c = 8.796 Å (Belkyal et al., Acta Crystallographica E, 2007; COD 2214071). The relaxed volume is 0.8% smaller. In the measured cell, the relaxed fractional coordinates put every atom within 0.05 Å of its measured place.", "Measured: volume 25.50 Å³/atom (293 K, diffraction)."], "notes_on_the_results": {"notes": ["Through its 8 S, Tl shares faces with 2 Sr, edges with 2 Tl, 4 Sr and 3 P, and corners with 6 Tl and 2 P. Through its 8 S, Sr shares faces with 2 Tl, edges with 4 Tl, 2 Sr and 4 P, and corners with 6 Sr. Through its 4 S, P shares edges with 3 Tl and 4 Sr, and corners with 2 Tl.", "The formation energy is relative to hcp Tl, fcc Sr (ferromagnetic in r²SCAN+rVV10, unlike the real metal; the moments lower that metal by about 8 meV per Sr atom), black P (measured enthalpies usually start from red P or else from white P, which lies higher) and orthorhombic S₈.", "The relaxed crystal is itself among the listed phases, one from the Materials Project, and the Materials Project or the COD lists a sample in its space group.", "No moments survive from a start with parallel spins.", "The band gap is direct, at Γ."]}, "run_times": {"relaxation_and_ground_state": ["The learned potential PET-MAD, first guess at the structure, which DFT may not use (28 atoms): 11 s on 4 vCPUs (AMD EPYC).", "Our DFT code, r²SCAN+rVV10 single point (28 atoms, 18 k-points, spin-polarised): 11 s on 16 vCPUs (AMD EPYC).", "Our DFT code, r²SCAN+rVV10 single point (28 atoms, 12 k-points): 16 s on 4 vCPUs (AMD EPYC).", "Our DFT code, r²SCAN+rVV10 relaxation, 2 runs (28 atoms): 19 s (72 k-points, 2 steps) and 20 s (18 k-points, 8 steps) on 16 vCPUs (AMD EPYC).", "Our DFT code, r²SCAN+rVV10 single point with band energies, 2 runs (28 atoms, 18 k-points): 15 s (bands at 4 k-points) and 16 s (bands at 36 k-points) on 16 vCPUs (AMD EPYC).", "Our DFT code, r²SCAN+rVV10+SOC single point with band energies, 2 runs (28 atoms, 12 k-points): 28 s (bands at 11 k-points) and 34 s (with a search for the band edges over many further k-points) on 16 vCPUs (AMD EPYC).", "Together these used 40 vCPU-minutes."]}}